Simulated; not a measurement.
{"formula": "Y2CoGaC", "space_group": "P4/mmm", "property": "electric field gradients and quadrupole couplings", "method": {"name": "r²SCAN", "program": "dft", "known_error": "In our tests on 74 crystals, none a known magnet or with a U, 83 quadrupole couplings lay typically 10% from the measured ones, but small ones can be far off, and in four salts with nearly degenerate d orbitals Fe's Mössbauer splittings were mostly 1.6 to 3 times too large."}, "notes": ["The gradients are for atoms at rest. Vzz is the tensor's principal value of largest size. A coupling is the size of eQVzz/h, for the isotope's tabulated quadrupole moment Q (Stone, IAEA, INDC(NDS)-0833, 2021).", "The gradients are those of the magnetic state, whose order, uneven filling of the orbitals or slight distortion can give a site a gradient or an asymmetry that the structure's symmetry forbids. Where it makes a site's atoms differ, the largest is given. An NQR line leaves out the hyperfine field of that order, which would split it.", "The remaining notes are on the crystal's structure and ground state.", "r²SCAN puts the magnetic metals Cr, Fe and Co too low in energy beside many of their compounds, so one that has been made can seem unstable, most of all where that element is among its competing phases.", "r²SCAN can give a metal moments that are too large, or that the real one lacks, and can choose the wrong order."], "caution": "Some of these results are doubtful; see the notes after them.", "structure": {"cell": {"a": 5.011, "c": 3.652}, "sites": [["Y", "2e", 0, 0.5, 0.5], ["Co", "1a", 0, 0, 0], ["Ga", "1c", 0.5, 0.5, 0], ["C", "1b", 0, 0, 0.5]], "relaxed_in": "r²SCAN", "starting_structure": "a calculated one from the Alexandria database"}, "values": {"sites": {"Y": {"Vzz_1e21_V_per_m2": -13.3, "asymmetry": 0.29}, "Co": {"Vzz_1e21_V_per_m2": -10.6, "asymmetry": 0.0, "isotope": "59Co", "quadrupole_coupling_size_MHz": 107, "highest_NQR_line_MHz": 23.0}, "Ga": {"Vzz_1e21_V_per_m2": 0.57, "asymmetry": 0.0, "Vzz_axis": "along c", "isotope": "69Ga", "quadrupole_coupling_size_MHz": 2.35, "highest_NQR_line_MHz": 1.18}, "C": {"Vzz_1e21_V_per_m2": -2.38, "asymmetry": 0.0}}}, "ground_state": {"method": "r²SCAN", "program": "dft", "energy_above_hull_meV_per_atom": 60, "magnetic_order": "antiferromagnetic"}, "notes_on_the_results": {"notes": ["By Löwdin's projections, Ga's p orbital along the axis of Vzz holds 0.79 electrons, and the two across it 0.87 each on average. These counts move charge from anions to cations, so they compare only between sites with like neighbours, and to about 0.03 electron. In our tests an imbalance of under 0.2 electron followed the gradient poorly.", "At Y, Co and C, a coarser mesh of k-points may change the gradient by up to a quarter, or by 0.04 × 10²¹ V/m² where it is small."]}, "run_times": {"this_property": ["r²SCAN single point with electric field gradients, 2 runs (10 atoms, spin-polarised): 22 s (972 k-points) and 36 s (2,048 k-points) on 16 vCPUs (AMD EPYC).", "r²SCAN single point (10 atoms, 512 k-points, spin-polarised): 17 s on 16 vCPUs (AMD EPYC).", "Together these used 20 vCPU-minutes."]}}